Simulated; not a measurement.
{"formula": "LaP5", "space_group": "P2_1/m", "property": "surface energy and band edges", "of": {"face": "(0 1 0)", "termination": "2 P, with P at 0.46 Å beneath it as cut"}, "method": {"name": "r²SCAN on a slab, with HSE06 for the band edges that are marked so", "program": "dft", "known_error": "In our tests on ten faces, ionisation energies were on average 0.4 eV off in HSE06 and 0.8 in r²SCAN, and up to 1.1 and 1.7 too low (MgO), and seven faces' affinities 0.3 and 0.4 eV off on average, and up to 0.9 and 1.2; the surface energy is untested."}, "notes": ["The cut breaks 7.4 La–P (3.04 to 3.13 Å) and 7.4 P–P (2.21 Å) bonds per nm², for the two new faces together.", "The slab is bare and stoichiometric. A learned potential (PET-OMat) chose its cut and starting positions, from which r²SCAN relaxed it, with its middle held. A reconstruction may have been missed."], "caution": "Some of these results are doubtful; see the notes after them.", "structure": {"cell": {"a": 5.575, "b": 9.707, "c": 10.023, "beta": 104.26}, "sites": [["La", "2e", 0.1183, 0.25, 0.473], ["La", "2e", 0.1465, 0.25, 0.9951], ["P", "2e", 0.5623, 0.25, 0.344], ["P", "2e", 0.588, 0.25, 0.8557], ["P", "4f", 0.0848, 0.5337, 0.842], ["P", "4f", 0.1293, 0.5409, 0.361], ["P", "4f", 0.444, 0.5846, 0.8089], ["P", "4f", 0.4719, 0.5933, 0.3095]], "relaxed_in": "r²SCAN", "starting_structure": "a calculated one from the Materials Project", "slab": {"atoms": 72, "thickness_A": 29.1, "surface_cell": {"a": 5.58, "b": 10.02, "gamma": 75.7}}}, "values": {"surface_energy_J_per_m2": 0.93, "ionisation_energy_eV": 4.93, "electron_affinity_eV": 4.62, "ionisation_energy_hse06_eV": 5.11, "electron_affinity_hse06_eV": 4.5, "gap_at_face_eV": 0.31, "tensile_surface_stress_averaged_over_directions_N_per_m": 0.3, "outer_atoms_move_out_from_slab_middle_A": {"P": {"least": -1.58, "greatest": 0.0}}}, "ground_state": {"method": "r²SCAN", "program": "dft", "energy_above_hull_meV_per_atom": 0, "magnetic_order": "none"}, "notes_on_the_results": {"notes": ["Relaxing forms new P–P bonds of 2.29 Å in place of severed ones.", "It moves P atoms by up to 1.7 Å, so the values are of a face that has rearranged, and may no longer end as it was cut.", "Another cut of this face gives 0.75 J/m².", "The remaining notes are on the crystal's structure and ground state.", "In r²SCAN, a gap as narrow as this crystal's is often half the real one, or less."]}, "run_times": {"this_property": ["The learned potential PET-OMat, first guess at the structure, which DFT may not use (24 atoms): 10 s on 4 vCPUs (AMD EPYC).", "The learned potential PET-OMat, screening and relaxations of candidate slabs, 3 runs (at most 128 atoms): from 79 s (1 face) to 9.2 min (14 faces) on 16 vCPUs (AMD EPYC), summing to 13 min.", "r²SCAN relaxation in a fixed cell, 11 runs (cell with vacuum): from 38 s (48 atoms, 12 k-points, 7 steps) to 98 s (48 atoms, 8 k-points, 14 steps) on 16 vCPUs (Intel Xeon), summing to 13 min.", "r²SCAN single point, 19 runs: from 10 s (48 atoms, 6 k-points, cell with vacuum) to 91 s (72 atoms, 18 k-points, cell with vacuum) on 16 vCPUs (Intel Xeon), summing to 9.8 min.", "r²SCAN single point with band energies, 6 runs: from 14 s (24 atoms, 45 k-points, bands at 1 k-point) to 2.9 min (72 atoms, 18 k-points, bands at 18 k-points, cell with vacuum) on 16 vCPUs (Intel Xeon), summing to 12 min.", "r²SCAN single point with band energies (24 atoms, 36 k-points, bands at 1 k-point): 22 s on 4 vCPUs (Intel Xeon).", "HSE06 single point with band energies (24 atoms, 36 k-points, bands at 1 k-point): 41 s on 32 vCPUs (Intel Xeon).", "HSE06 single point, 5 runs (48 atoms, 6 k-points, cell with vacuum): 93 s to 2.6 min each on 16 vCPUs (Intel Xeon), summing to 10 min.", "Together these used 16 vCPU-hours.", "These runs were for 6 cuts of its faces together."]}}